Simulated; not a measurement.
{"property": "formation energy and charge levels of a defect in a 2D semiconductor or insulator", "host": "monolayer WSe₂ (2H) under 4% biaxial tension", "formula": "WSe2", "defect": "Co on a site of W", "symbol": "Co_W", "series": ["Atoms on a site of W, in monolayer WSe₂ under 4% biaxial tension, with what is put in changing", "Co_W in monolayer WSe₂, with the biaxial strain changing"], "method": "Plane-wave PAW DFT in our DFT code, on a free-standing monolayer that repeats only in its plane, with no symmetry and no vibrations. r²SCAN+rVV10 made 94 rough relaxations in a cell of 48 sites at one k-point, from different sites, remade bonds, random moves and net spins, and from the lowest neutral shapes among 120 relaxations in a learned potential. The search had no starts from the learned potential PET-MAD. In 3,051 other cases its starts gave a neutral form over 0.1 eV (4% of a typical gap) below the other first starts' in 1.0%, and such a form of another defect in 2.4%. That test covered only neutral states. r²SCAN+rVV10 relaxed the lowest few at each charge in the main cell of 108 sites at Γ, and HSE06, which has no dispersion here, relaxed the lowest few of those, and each charge's shape at the next. r²SCAN+rVV10 also tried HSE06's lowest. rev-vdW-DF2 relaxed only r²SCAN+rVV10's lowest, or failing that HSE06's. Each of these three functionals has its own lattice, which is strained and held. Forces were brought under 0.025 eV/Å. The charges from −2 to +2 were tried. The screened hybrid is a single point on HSE06's structure. It is r²SCAN with a share of exact exchange that follows the sheet's calculated screening, from 6% at short range to 100% at long range. Spin–orbit coupling is only in the values that name it, which are single points with any moment along the normal. Each listed charge's lowest state in the main cell was tested by our DFT code's search for lower electronic states. A charged cell is corrected to a lone defect by our own form of the dielectric-slab correction (after Komsa and others, Phys. Rev. X 4, 031044), with r²SCAN+rVV10's static polarisabilities and the far atoms' potentials.", "lab_check_and_known_error": "This kind missed its lab check for levels, sites and ionisation energies, and passed it for the type of doping. The levels were measured by tunnelling in Mo and W dichalcogenides on substrates, while these sheets are free, and are themselves uncertain by 0.1 to 0.35 eV. With spin–orbit shifts added, HSE06's one-electron levels missed 21 measured depths by 0.30 eV on average (14% of the gap, against a mark of 10%), mostly by being shallower, and ordered 87% of clearly different pairs rightly. Its charge transition levels missed 12 by 0.29 eV (15%), the screened hybrid's by 0.27 (14%), and both ordered only 55% rightly. HSE06 had the measured type of doping in 24 of 26 cases, and the site, shape or spin in 10 of 14, some of them measured on thicker crystals, and two hosts' ionisation energies missed by 3% on average. Before doubtful measurements were set aside those were 25 of 29, 10 of 15 and, for three hosts, 6%. No formation energy was checked against a measurement. In r²SCAN+rVV10, and mostly in Mo and W dichalcogenides, a cell about twice as large moved formation energies and levels by 0.02 eV on average (under 1% of the mean energy or gap), though a shallow carrier's can move by 0.2. In that functional VASP repeated 49 formation energies to 0.02 eV on average (0.7% of their mean size), and 99 levels to under 0.01 eV (0.3% of the gap). In 59 cases from across this kind, a search with three times the starts found an HSE06 state that was over 0.1 eV lower (4% of a typical gap) at 10 of 195 charges, by up to 0.85 eV, though at none in a Mo or W dichalcogenide.", "definitions": "A defect counts as named while its guests stay near their sites and no other atom leaves its own by most of a bond. Other defects of the same atoms, such as swaps, weren't searched in full. Charge transition levels are thermodynamic, between the lowest shapes and spins found at each charge, and include the weakly screened energy of charging a sheet in vacuum. Of the band gaps, only the screened hybrid's and G₀W₀'s have that energy too, so a level just beyond another method's edge (a negative depth) can be inside a free sheet's gap. The screened hybrid's depths can be a few tenths of an eV too large, as its gap is mostly wider than G₀W₀'s and lacks spin–orbit coupling. A substrate or a dielectric would narrow the gap, and make donors and acceptors shallower. A carrier spreads over the cell if its mean weight on the outer half of the atoms is over 60% of that on all. A charge that is only such a carrier isn't counted, and a method that doesn't hold a charge has no value for its levels. A defect that is positive at mid-gap acts as a donor, and one that is negative as an acceptor, while a neutral one may still be a deep trap. There two charges are given where a level lies within 0.1 eV, and a neutral defect's spread carrier counts as given up. The screening length is 2π times the in-plane polarisability. One-electron levels are Kohn–Sham eigenvalues above that method's valence band, aligned by the far atoms with no charge correction. They're among the ten bands on either side of the last filled one, less those that spread over the cell. Without spin or spin–orbit coupling each holds two electrons. HSE06's solid reservoirs have r²SCAN+rVV10's cells, which are scaled to its own minimum unless they hold layers, chains or molecules. In a limit that is rich in one of the host's elements, the monolayer sets the other's, and no further compound is considered. A method in which the monolayer is unstable against its elements has no such limits. Heights count from the bent sheet, and nearest atoms are in Å from the defect's middle, with z along the normal. Moments are Hirshfeld's. A small v is a vacancy.", "notes": ["The functionals differ over magnetic metals, and HSE06 suits them least, so formation energies from metallic Co are less sure, though the levels don't rest on that. In HSE06, r²SCAN+rVV10 and rev-vdW-DF2 that metal has 2.0, 1.7 and 1.6 μB, and a cohesion of 3.2, 4.9 and 5.2 eV an atom.", "Co_W(+1) has opposed moments in HSE06, which favours them, so it may be a broken-symmetry stand-in for the true spin state. Its largest moment is 2.4 μB there, and 0.8 in r²SCAN+rVV10.", "Co_W(+1) has its Co 0.17 Å from the site in r²SCAN+rVV10, from which rev-vdW-DF2 starts, against HSE06's 0.01.", "Co_W(0) has opposed moments in HSE06, which favours them, so it may be a broken-symmetry stand-in for the true spin state. Its largest moment is 2.5 μB there, and 2.3 in r²SCAN+rVV10.", "Co_W(-1) has opposed moments in HSE06, which favours them, so it may be a broken-symmetry stand-in for the true spin state. Its largest moment is 2.5 μB there, and 2.4 in r²SCAN+rVV10.", "At the charge +2, HSE06 didn't hold a further hole at the defect.", "In HSE06 the charge +1 is stable over less than 0.15 eV, which is within the method's error."], "host_values": {"lattice_constants_Å": {"HSE06": [3.419], "r²SCAN+rVV10": [3.431], "rev-vdW-DF2": [3.437]}, "bonds_in_HSE06_Å": {"W–Se": [2.55]}, "band_gap_eV": {"HSE06": 1.49, "screened hybrid": 1.95, "r²SCAN+rVV10": 1.12, "rev-vdW-DF2": 1.09, "r²SCAN+rVV10 with spin–orbit coupling": 0.96}, "valence_band_from_the_vacuum_eV": {"HSE06": -5.59, "screened hybrid": -5.85, "r²SCAN+rVV10": -5.4, "rev-vdW-DF2": -5.42, "r²SCAN+rVV10 with spin–orbit coupling": -5.26}, "static_screening_length_in_r²SCAN+rVV10_Å": 47.7, "formation_energy_eV_per_formula_unit": {"HSE06": -1.8, "r²SCAN+rVV10": -1.48, "rev-vdW-DF2": -1.35}}, "formation_energy_when_neutral_eV": {"from hcp Co and bcc W": {"HSE06": 2.67, "r²SCAN+rVV10": 2.83, "rev-vdW-DF2": 2.96}, "on the two limits": "They are lower bounds, since a guest's own compounds with the host's elements may form first, which can raise them by several eV.", "W-rich, with Co from hcp Co": {"HSE06": 2.67, "r²SCAN+rVV10": 2.83, "rev-vdW-DF2": 2.96}, "Se-rich, with Co from hcp Co": {"HSE06": 0.87, "r²SCAN+rVV10": 1.35, "rev-vdW-DF2": 1.61}}, "charge_with_the_Fermi_level_at_mid_gap": {"HSE06": "0", "screened hybrid": "0", "r²SCAN+rVV10": "0", "rev-vdW-DF2": "0"}, "charges_stable_within_the_gap": {"HSE06": [1, 0, -1], "screened hybrid": [1, 0, -1]}, "charge_transition_levels": [{"transition": "(+1/0)", "from_the_vacuum_eV": {"HSE06": -5.46, "screened hybrid": -5.44, "r²SCAN+rVV10": -5.4, "rev-vdW-DF2": -5.06, "r²SCAN+rVV10 with spin–orbit coupling": -5.38}, "above_the_valence_band_eV": {"HSE06": 0.14, "screened hybrid": 0.41, "r²SCAN+rVV10": 0.01, "rev-vdW-DF2": 0.37, "r²SCAN+rVV10 with spin–orbit coupling": -0.12}, "below_the_conduction_band_eV": {"HSE06": 1.35, "screened hybrid": 1.55, "r²SCAN+rVV10": 1.11, "rev-vdW-DF2": 0.73, "r²SCAN+rVV10 with spin–orbit coupling": 1.08}}, {"transition": "(0/-1)", "from_the_vacuum_eV": {"HSE06": -4.62, "screened hybrid": -4.59, "r²SCAN+rVV10": -4.57, "rev-vdW-DF2": -4.54, "r²SCAN+rVV10 with spin–orbit coupling": -4.53}, "above_the_valence_band_eV": {"HSE06": 0.98, "screened hybrid": 1.26, "r²SCAN+rVV10": 0.83, "rev-vdW-DF2": 0.89, "r²SCAN+rVV10 with spin–orbit coupling": 0.73}, "below_the_conduction_band_eV": {"HSE06": 0.51, "screened hybrid": 0.7, "r²SCAN+rVV10": 0.28, "rev-vdW-DF2": 0.21, "r²SCAN+rVV10 with spin–orbit coupling": 0.23}}, {"transition": "(-1/-2)", "from_the_vacuum_eV": {"HSE06": -3.69, "screened hybrid": -3.71, "r²SCAN+rVV10": -3.74, "rev-vdW-DF2": -3.72, "r²SCAN+rVV10 with spin–orbit coupling": -3.72}, "above_the_valence_band_eV": {"HSE06": 1.9, "screened hybrid": 2.13, "r²SCAN+rVV10": 1.66, "rev-vdW-DF2": 1.7, "r²SCAN+rVV10 with spin–orbit coupling": 1.54}, "below_the_conduction_band_eV": {"HSE06": -0.41, "screened hybrid": -0.18, "r²SCAN+rVV10": -0.54, "rev-vdW-DF2": -0.61, "r²SCAN+rVV10 with spin–orbit coupling": -0.58}}], "agreement_of_the_methods": "HSE06, r²SCAN+rVV10 and rev-vdW-DF2 agree on the sign of the formation energy from the elements, and span 0.29 eV, or 10% of the largest. HSE06, screened hybrid, r²SCAN+rVV10 and rev-vdW-DF2 agree on its charge at mid-gap. From the vacuum, the 4 functionals' (+1/0) levels span 0.40 eV, or 27% of HSE06's gap. From the vacuum, the 4 functionals' (0/-1) levels span 0.08 eV, or 5% of HSE06's gap. From the vacuum, the 4 functionals' (-1/-2) levels span 0.05 eV, or 3% of HSE06's gap.", "states": [{"charge": 1, "method": "HSE06", "net_spin_μB": 2, "structure": "One Co lies on a site of W, with 6 Se at 2.63 (×4) and 2.66 (×2) Å.", "largest_moments_μB": ["Co 2.41", "W -0.31", "W -0.30", "W -0.15", "W -0.13", "Se 0.09", "Se 0.09"], "Bader_charges_e": ["Co +0.83"], "one_electron_levels_in_the_gap_eV": {"HSE06": ["0.72: up, empty, 65% on W, 31% on Se", "0.80: up, empty, 67% on W, 30% on Se", "1.08: up, empty, 71% on W, 25% on Se", "0.78: down, empty, 59% on W, 32% on Se, 9% on Co", "0.85: down, empty, 66% on W, 26% on Se, 8% on Co"], "r²SCAN+rVV10 with spin–orbit coupling": ["0.02: filled", "0.38: empty", "0.46: empty", "0.52 (×2): empty", "0.69 (×2): empty", "0.90: empty"]}, "charge_correction_eV": 0.64, "nearest_atoms": ["Co 0.00 0.00 0.00", "Se 0.01 2.08 -1.61", "Se 1.80 -1.03 1.61", "Se 0.01 2.08 1.61", "Se 1.80 -1.03 -1.61", "Se -1.83 -1.05 1.61", "Se -1.83 -1.05 -1.61", "W -1.67 3.06 0.00", "W 1.82 -2.97 0.00", "W 1.73 3.04 0.00", "W 3.50 -0.01 0.00", "W -1.82 -3.01 0.00", "W -3.52 -0.06 0.00"], "next_states_found": [{"higher_by_eV": {"HSE06": 0.18}, "net_spin_μB": 2, "structure": "One Co lies 0.14 Å sideways from a site of W, with 6 Se at 2.50 (×2), 2.55 (×2) and 2.66 (×2) Å and 2 W at 3.40 Å. Its moments are opposed (a broken-symmetry state), so this isn't a true gap between multiplets."}, {"higher_by_eV": {"HSE06": 0.21}, "net_spin_μB": 0, "structure": "One Co lies 0.17 Å sideways from a site of W, with 6 Se at 2.51 (×2), 2.54 (×2) and 2.66 (×2) Å and 2 W at 3.38 Å. Its moments are opposed (a broken-symmetry state), so this isn't a true gap between multiplets."}]}, {"charge": 0, "method": "HSE06", "net_spin_μB": 3, "structure": "One Co lies 0.10 Å sideways from a site of W, with 6 Se at 2.59 (×2) and 2.66 (×4) Å and 2 W at 3.41 and 3.44 Å.", "largest_moments_μB": ["Co 2.45", "W 0.43", "W -0.39", "W 0.32", "W -0.22", "W -0.18", "Se 0.10"], "Bader_charges_e": ["Co +0.85"], "one_electron_levels_in_the_gap_eV": {"HSE06": ["0.02: up, filled, 86% on Se, 8% on Co, 6% on W", "0.19: up, filled, 66% on W, 31% on Se", "0.95: up, empty, 65% on W, 32% on Se", "1.12: up, empty, 70% on W, 26% on Se", "0.99: down, empty, 61% on W, 29% on Se, 10% on Co", "1.23: down, empty, 69% on W, 25% on Se, 5% on Co"], "r²SCAN+rVV10 with spin–orbit coupling": ["0.04 (×2): filled", "0.10: filled", "0.48: empty", "0.58: empty", "0.68: empty", "0.81: empty"]}, "nearest_atoms": ["Co 0.00 0.00 0.00", "Se -1.78 -1.13 -1.59", "Se -1.78 -1.14 1.60", "Se -0.02 2.03 1.62", "Se -0.02 2.03 -1.62", "Se 1.78 -1.16 -1.60", "Se 1.78 -1.16 1.60", "W 1.65 2.99 0.00", "W -1.74 2.96 0.00", "W -3.49 -0.14 0.00", "W 3.47 -0.20 0.00", "W -1.79 -3.12 0.00", "W 1.76 -3.14 0.00"], "next_states_found": [{"higher_by_eV": {"HSE06": 0.07}, "net_spin_μB": 1, "structure": "One Co lies 0.06 Å sideways from a site of W, with 6 Se at 2.62 (×4) and 2.64 (×2) Å and 2 W at 3.45 Å. Its moments are opposed (a broken-symmetry state), so this isn't a true gap between multiplets."}, {"higher_by_eV": {"HSE06": 0.22}, "net_spin_μB": 5, "structure": "One Co lies 0.10 Å sideways from a site of W, with 6 Se at 2.62 (×4) and 2.65 (×2) Å and 2 W at 3.41 Å."}]}, {"charge": -1, "method": "HSE06", "net_spin_μB": 4, "structure": "One Co lies 0.05 Å sideways from a site of W, with 6 Se at 2.62 (×4) and 2.65 (×2) Å and 2 W at 3.46 Å.", "largest_moments_μB": ["Co 2.51", "W 0.38", "W 0.38", "W 0.38", "W 0.37", "W -0.35", "W -0.34"], "Bader_charges_e": ["Co +0.87"], "one_electron_levels_in_the_gap_eV": {"HSE06": ["0.15: up, filled, 84% on Se, 9% on Co, 6% on W", "0.18: up, filled, 86% on Se, 8% on Co, 6% on W", "0.35: up, filled, 63% on W, 33% on Se", "0.40: up, filled, 66% on W, 30% on Se", "1.23: up, empty, 70% on W, 27% on Se", "0.16: down, filled, 64% on W, 28% on Se, 8% on Co", "1.36: down, empty, 65% on W, 28% on Se, 7% on Co", "1.40: down, empty, 74% on W, 21% on Se, 5% on Co"], "r²SCAN+rVV10 with spin–orbit coupling": ["0.20 (×3): filled", "0.37: filled", "0.67: empty", "0.85: empty"]}, "charge_correction_eV": 0.72, "nearest_atoms": ["Co 0.00 0.00 0.00", "Se 1.83 -1.06 1.60", "Se 1.83 -1.06 -1.60", "Se 0.06 2.07 -1.60", "Se 0.06 2.07 1.60", "Se -1.76 -1.09 1.60", "Se -1.76 -1.09 -1.60", "W -1.66 3.02 0.00", "W -3.45 -0.08 0.00", "W 1.83 -3.04 0.00", "W 3.55 -0.06 0.00", "W 1.76 3.05 0.00", "W -1.77 -3.06 0.00"], "next_states_found": [{"higher_by_eV": {"HSE06": 0.2}, "net_spin_μB": 6, "structure": "One Co lies on a site of W, with 6 Se at 2.63 Å."}, {"higher_by_eV": {"HSE06": 0.3}, "net_spin_μB": 4, "structure": "One Co lies 0.18 Å sideways from a site of W, with 6 Se at 2.45 (×4) and 2.75 (×2) Å and 2 W at 3.36 Å."}]}, {"charge": -2, "method": "HSE06", "net_spin_μB": 5, "structure": "One Co lies 0.07 Å sideways from a site of W, with 6 Se at 2.57 (×2) and 2.64 (×4) Å and 2 W at 3.44 Å.", "largest_moments_μB": ["Co 2.56", "W 0.45", "W 0.44", "W 0.44", "W 0.44", "Se 0.13", "Se 0.13"], "Bader_charges_e": ["Co +0.87"], "one_electron_levels_in_the_gap_eV": {"HSE06": ["0.26: up, filled, 84% on Se, 10% on Co, 6% on W", "0.32: up, filled, 86% on Se, 8% on Co, 6% on W", "0.41: up, filled, 64% on W, 33% on Se", "0.52: up, filled, 65% on W, 32% on Se", "0.67: up, filled, 67% on W, 27% on Se, 5% on Co", "0.44: down, filled, 63% on W, 27% on Se, 10% on Co", "1.44: down, empty, 73% on W, 22% on Se, 5% on Co"], "r²SCAN+rVV10 with spin–orbit coupling": ["0.19: filled", "0.33 (×2): filled", "0.36: filled", "0.51 (×2): filled"]}, "charge_correction_eV": 2.82, "nearest_atoms": ["Co 0.00 0.00 0.00", "Se -1.74 -1.01 1.60", "Se -1.74 -1.01 -1.60", "Se 0.07 2.11 1.59", "Se 0.07 2.11 -1.59", "Se 1.86 -1.00 1.59", "Se 1.86 -1.00 -1.59", "W -3.44 0.00 0.00", "W -1.72 -2.98 0.00", "W 1.84 -3.00 0.00", "W -1.68 3.09 0.00", "W 3.59 -0.05 0.00", "W 1.76 3.14 0.00"], "next_states_found": [{"higher_by_eV": {"HSE06": 0.1}, "net_spin_μB": 3, "structure": "One Co lies 0.05 Å sideways from a site of W, with 6 Se at 2.59 (×2) and 2.65 (×4) Å. Its moments are opposed (a broken-symmetry state), so this isn't a true gap between multiplets."}, {"higher_by_eV": {"HSE06": 0.38}, "net_spin_μB": 1, "structure": "One Co lies 0.95 Å sideways from a site of W, with 4 Se at 2.37 Å and 2 W at 2.80 Å. From it, that site's other neighbours are 2 Se at 3.51 Å."}]}], "lowest_neutral_shapes_of_the_search": [{"method": "r²SCAN+rVV10, roughly, in the small cell", "above_the_lowest_eV": 0.0, "net_spin_μB": 3, "structure": "One Co lies 0.11 Å sideways from a site of W, with 6 Se at 2.56 (×2), 2.59 (×3) and 2.61 Å and 4 W at 3.39 (×2) and 3.46 (×2) Å."}, {"method": "r²SCAN+rVV10, roughly, in the small cell", "above_the_lowest_eV": 0.06, "net_spin_μB": 1, "structure": "One Co lies 0.25 Å along the normal and 0.59 Å sideways from a site of W, with 5 Se at 2.34 (×2), 2.40 (×2) and 2.58 Å and 3 W at 2.98, 3.03 and 3.43 Å. From it, that site's other neighbours are 1 Se at 3.61 Å."}, {"method": "r²SCAN+rVV10, roughly, in the small cell", "above_the_lowest_eV": 0.11, "net_spin_μB": 1, "structure": "One Co lies 0.25 Å sideways from a site of W, with 6 Se at 2.40 (×2), 2.43 (×2) and 2.49 (×2) Å and 3 W at 3.24, 3.33 and 3.45 Å."}, {"method": "r²SCAN+rVV10, roughly, in the small cell", "above_the_lowest_eV": 0.12, "net_spin_μB": 1, "structure": "One Co lies 0.05 Å along the normal and 0.38 Å sideways from a site of W, with 6 Se at 2.40 (×4), 2.69 and 2.92 Å and 2 W at 3.15 and 3.18 Å."}], "run_times": ["r²SCAN+rVV10 single point in our DFT code (48 atoms): 34 s on 4 vCPUs (Intel Xeon).", "r²SCAN+rVV10 rough relaxations of the search, up to eight in turn, in our DFT code, 20 runs (48 atoms): 110 to 2,449 s each on 4 vCPUs (AMD EPYC 9755).", "relaxations with a learned potential, and not DFT (48 atoms): 3 s on one shared H100.", "r²SCAN+rVV10 single point in our DFT code, 6 runs (108 atoms): 101 to 286 s each on 16 vCPUs (AMD EPYC 9755, Intel Xeon).", "r²SCAN+rVV10 relaxation in our DFT code, 20 runs (108 atoms): 177 to 900 s each on 16 vCPUs (AMD EPYC 9755, Intel Xeon 6975P-C).", "HSE06 single point in our DFT code (108 atoms): 291 s on 16 vCPUs (AMD EPYC 9755).", "HSE06 relaxation in our DFT code, 19 runs (108 atoms): 16 to 69 s each on one H100.", "HSE06 search for a lower electronic state in our DFT code, 4 runs (108 atoms): 70 to 103 s each on one H100.", "r²SCAN+rVV10 search for a lower electronic state in our DFT code, 8 runs (108 atoms): 744 to 4,619 s each on 16 vCPUs (AMD EPYC 9755, Intel Xeon 6975P-C).", "screened hybrid single point in our DFT code (108 atoms): 39 s on one H100.", "screened hybrid single point with a search for a lower electronic state in our DFT code, 4 runs (108 atoms): 195 to 216 s each on one H100.", "rev-vdW-DF2 single point in our DFT code (108 atoms): 64 s on 16 vCPUs (Intel Xeon).", "rev-vdW-DF2 relaxation with a search for a lower electronic state in our DFT code, 4 runs (108 atoms): 311 to 541 s each on 16 vCPUs (AMD EPYC 9755, Intel Xeon 6975P-C).", "r²SCAN+rVV10 spin–orbit single point in our DFT code (108 atoms): 14 s on one H100.", "r²SCAN+rVV10 spin–orbit single point with a search for a lower electronic state in our DFT code, 4 runs (108 atoms): 56 to 66 s each on one H100."]}